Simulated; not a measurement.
{"formula": "Ba2YTaO6", "space_group": "Fm-3m", "property": "relaxed structure and ground state", "method": {"name": "PBE", "program": "dft", "in_general": "The crystal is relaxed with density functional theory in a plane-wave PAW code, using PBE, a GGA functional, with spin. DFT starts from a learned potential's guess (PET-MAD or PET-OMat) where that lies near the starting structure, and from the starting structure too where the guess goes far. A few collinear magnetic orders are tried wherever a moment survives, and the relaxation keeps the starting symmetry unless such an order lowers it. All this is at 0 K, for perfectly ordered crystals, without zero-point energy, spin–orbit coupling, a Hubbard U or long-range dispersion forces."}, "values": {"volume_Å3_per_atom": 15.41, "density_g_per_cm3": 6.9, "formation_energy_eV_per_atom": -3.172, "band_gap_eV": 3.46, "least_direct_gap_eV": 3.46, "magnetic_order": "none"}, "structure": {"cell": {"a": 8.511}, "sites": [["Ba", "8c", 0.25, 0.25, 0.25], ["Y", "4a", 0, 0, 0], ["Ta", "4b", 0.5, 0.5, 0.5], ["O", "24e", 0.264, 0, 0]], "relaxed_in": "PBE", "starting_structure": "a calculated one from the Materials Project", "before_relaxation": {"space_group": "Fm-3m", "cell": {"a": 8.545}, "sites": [["Ba", "8c", 0.25, 0.25, 0.25], ["Y", "4a", 0, 0, 0], ["Ta", "4b", 0.5, 0.5, 0.5], ["O", "24e", 0.2644, 0, 0]]}}, "notes_on_the_results": {"notes": ["Relaxed Ba₂YTaO₆: space group Fm-3m, 10 atoms in the primitive cell, 15.41 Å³ per atom, 6.90 g/cm³", "Neighbours: Ba has 12 O at 3.01 Å [BaO₁₂ cuboctahedron]. Y has 6 O at 2.25 Å [YO₆ octahedron]. Ta has 6 O at 2.01 Å [TaO₆ octahedron]. O has 1 Ta at 2.01 Å, 1 Y at 2.25 Å and 4 Ba at 3.01 Å. The shortest Ba–Y distance is 3.69 Å and Ba–Ta 3.69 Å.", "Formation energy: −3.172 eV per atom, from bcc Ba (space group Im-3m), hcp Y (space group P6_3/mmc), bcc Ta (space group Im-3m) and O₂ molecules.", "Magnetism: no moments survive from a start with parallel spins.", "Band gap (PBE): 3.46 eV, direct, at Γ."]}, "run_times": {"this_calculation": ["The learned potential PET-MAD, first guess at the structure, which DFT may not use (10 atoms): 11 s on 4 vCPUs (Intel Xeon).", "PBE single point, 2 runs (10 atoms): 5 s (6×6×6 k-mesh) and 6 s (4×4×4 k-mesh, spin-polarised) on 4 vCPUs (Intel Xeon).", "PBE relaxation (10 atoms, 4×4×4 k-mesh, 5 steps): 7 s on 4 vCPUs (Intel Xeon).", "PBE single point with band energies, 2 runs (10 atoms, 4×4×4 k-mesh): 3 s (bands at 2 k-points) and 6 s (bands at 32 k-points) on 4 vCPUs (Intel Xeon).", "Together these used 2.5 vCPU-minutes."]}}